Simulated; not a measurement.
{"formula": "Ba2CuSi2O7", "space_group": "P-42_1m", "property": "relaxed structure and formation energy", "method": {"name": "r²SCAN", "program": "dft", "known_error": "On oxides and halides in our tests, it missed measured formation enthalpies by 0.07 eV per atom and volumes by 1% on average. Its competing phases and elements may have used any of our builds. Put on one zero, their energies agreed within 0.13 meV per atom in nine of ten, but about one magnetic run in fifty ended in another state."}, "notes": ["A learned potential took the relaxation's first steps, and DFT finished it. No distortion of lower symmetry was looked for, except any that an order of spins or orbitals brings, so the crystal may be unstable against one.", "The hull is built from a list of measured and predicted phases of these elements, in the same method. Most of those were relaxed by a learned potential and then loosely by DFT, which in a few left the potential's cell as it was.", "In our tests the cohesive energies of 22 transition metals missed by 0.4 eV per atom on average, and a compound carries its elements' errors in proportion.", "A label such as O1 counts that element's sites, in the structure's order.", "The formation energy is relative to bcc Ba, fcc Cu, diamond Si and O₂ molecules.", "r²SCAN can choose the wrong magnetic order, or give one to a crystal that really has none."], "caution": "Some of these results are doubtful; see the notes after them.", "structure": {"cell": {"a": 8.331, "c": 5.28}, "sites": [["Ba", "4e", 0.1671, 0.6671, 0.4918], ["Cu", "2a", 0, 0, 0], ["Si", "4e", 0.3658, 0.8658, 0.0235], ["O", "2c", 0, 0.5, 0.8716], ["O", "4e", 0.3662, 0.8662, 0.72], ["O", "8f", 0.0788, 0.1974, 0.846]], "relaxed_in": "r²SCAN", "before_relaxation": {"source": "a measured one from the Crystallography Open Database", "space_group": "P-42_1m", "cell": {"a": 8.284, "c": 5.313}, "sites": [["Ba", "4e", 0.1669, 0.6669, 0.4909], ["Cu", "2a", 0, 0, 0], ["Si", "4e", 0.365, 0.865, 0.0266], ["O", "2c", 0, 0.5, 0.87], ["O", "4e", 0.3644, 0.8644, 0.723], ["O", "8f", 0.079, 0.1965, 0.84]]}}, "values": {"formation_energy_eV_per_atom": -2.806, "energy_above_hull_meV_per_atom": 25, "cohesive_energy_eV_per_atom": 5.9, "band_gap_eV": 1.56, "gap_is_direct": false, "least_direct_gap_eV": 1.58, "density_g_per_cm3": 4.59, "volume_Å3_per_atom": 15.27, "magnetic_order": "antiferromagnetic", "kind_of_order_is_decided_in_this_method": true, "net_moment_μB_per_formula_unit": 0.0, "dimensions_of_bonding": 3, "is_polar": false, "nearest_neighbours_Å": {"Si–O": 1.6, "Cu–O": 1.95, "Ba–O": 2.64}, "neighbours": {"Ba": "8 O at 2.64 to 2.99 Å", "Cu": "4 O at 1.95 Å [CuO₄, with angles of 100 and 131°]", "Si": "4 O (1 at 1.60, 2 at 1.63 and 1 at 1.67 Å) [SiO₄ tetrahedron, angles 104 to 115°]", "O1": "2 Si at 1.67 Å (141° apart) and 2 Ba at 2.81 Å", "O2": "1 Si at 1.60 Å and 3 Ba (1 at 2.64 and 2 at 2.76 Å)", "O3": "1 Si at 1.63 Å, 1 Cu at 1.95 Å (Si–O–Cu 130°) and 2 Ba at 2.78 and 2.99 Å"}, "shortest_distances_of_other_pairs_Å": {"Si–Si": 3.16, "Cu–Si": 3.25, "Ba–Si": 3.41, "Ba–Ba": 3.94}, "lowest_mixture_of_other_formulas": [{"formula": "BaSiO3", "space_group": "C2/c", "share_of_atoms": 0.833, "formation_energy_eV_per_atom": -3.243, "structure_is_from": "the Materials Project"}, {"formula": "CuO", "space_group": "C2/c", "share_of_atoms": 0.167, "formation_energy_eV_per_atom": -0.771, "structure_is_from": "the Materials Project"}], "energy_above_that_mixture_meV_per_atom": 25}, "measured": ["Measured at an unlisted temperature: a = 8.284 Å and c = 5.313 Å (Jiegou Huaxue 22, 33, 2003; COD 9014399). The relaxed volume is 0.5% larger. In the measured cell, the relaxed fractional coordinates put every atom within 0.04 Å of its measured place.", "Measured: volume 15.19 Å³/atom (diffraction)."], "notes_on_the_results": {"notes": ["Through its 8 O, Ba shares a face with 1 Ba, edges with 4 Ba and 3 Si, and corners with 4 Cu and 3 Si. Through its 4 O, Cu shares corners with 8 Ba and 4 Si. Through its 4 O, Si shares edges with 3 Ba, and corners with 3 Ba, 2 Cu and 1 Si (Si–O–Si 141°).", "Another structure of this formula, one from the Materials Project in space group C2/c, lies 10 meV per atom above the crystal.", "The relaxed crystal is itself among the listed phases, one from the Materials Project, and the Materials Project or the COD lists a sample in its space group.", "The band gap is indirect, from R to A. The least direct gap lies at R.", "Without a U, the gap in r²SCAN of a compound with moments on an open d shell can be several times too narrow."]}, "run_times": {"relaxation_and_ground_state": ["r²SCAN single point, 5 runs (24 atoms): from 14 s (24 k-points, light settings) to 29 s (24 k-points, spin-polarised) on 4 vCPUs (AMD EPYC), summing to 2.0 min.", "r²SCAN single point, 6 runs (spin-polarised): from 13 s (48 atoms, 16 k-points, light settings) to 32 s (24 atoms, 175 k-points) on 16 vCPUs (AMD EPYC), summing to 2.1 min.", "r²SCAN relaxation (24 atoms, 24 k-points, spin-polarised, 5 steps): 19 s on 16 vCPUs (AMD EPYC).", "r²SCAN single point with band energies, 2 runs (24 atoms, 175 k-points, spin-polarised): 40 s (bands at 37 k-points) and 42 s (bands at 44 k-points) on 16 vCPUs (AMD EPYC).", "Together these used 68 vCPU-minutes."]}}